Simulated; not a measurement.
{"formula": "Li4Pd3Si", "space_group": "R32", "property": "orbital make-up of the electronic states", "method": {"name": "r²SCAN, with Löwdin's projections of the states", "program": "our DFT code", "known_error": "In our tests on 61 crystals, our DFT code and VASP agreed within 0.05 eV on a centre and 1 point on a share nine times in ten, but another choice of orbitals often changes a share by 10 to 60% of itself, and typically moves a centre by 0.1 eV, or by 0.3 for an early metal's d and 0.7 for a metal's p."}, "notes": ["Our DFT code projects the states on free atoms' orbitals, made orthogonal by Löwdin's method, and our own script averages over energy, so counts and shares are approximate.", "A shell's centre is the mean energy of the middle 80% of its filled states, over all its element's atoms, and its marks are the means around their 10% and 90% points. Its count includes its share of the bonds, so a formally empty shell has one too.", "Energies are from the Fermi level, and states are counted down to −12 eV, or −17 for Si 3p. A shell may have gaps between its marks, so its centre is a mean and needn't be a level. Weight in a distant band can pull a mark far out, and the centre too.", "Densities of states are of both spins, and are converged to about 5%, except beside narrow peaks and in dips. Those at the Fermi level are averaged over about 0.1 eV, so beside a steep edge they take in its tail."], "caution": "Some of these results are doubtful; see the notes after them.", "structure": {"cell": {"a": 6.937, "c": 16.646}, "sites": [["Li", "6c", 0, 0, 0.2262], ["Li", "18f", 0.0193, 0.259, 0.9193], ["Pd", "9d", 0.6049, 0, 0], ["Pd", "9e", 0.7477, 0, 0.5], ["Si", "6c", 0, 0, 0.3969]], "relaxed_in": "r²SCAN", "starting_structure": "a calculated one, made by putting other elements into a structure from the Materials Project or the Crystallography Open Database and relaxing it with the learned potential PET-OMat"}, "values": {"filled_shells": {"Pd 4d": {"electrons_per_atom": 9.5, "centre_eV": -3.17, "lower_mark_eV": -4.8, "upper_mark_eV": -1.9}, "Si 3p": {"electrons_per_atom": 3.0, "centre_eV": -3.76, "lower_mark_eV": -5.7, "upper_mark_eV": -0.5}}, "states_at_the_fermi_level_per_eV_per_atom": 0.33, "mean_states_per_eV_per_atom_in_ranges_from_the_fermi_level": {"−1.5 to 0 eV": 0.28, "−0.3 to 0 eV": 0.28, "0 to 0.3 eV": 0.32, "0 to 1.5 eV": 0.26}, "shares_at_the_fermi_level_percent": {"Si 3p": 30, "Pd 4d": 22, "the rest": 48}, "states_at_the_fermi_level_per_eV_per_atom_of_its_element": {"Pd 4d": 0.2, "Si 3p": 0.79}}, "ground_state": {"method": "r²SCAN", "program": "our DFT code", "energy_above_hull_meV_per_atom": 0, "magnetic_order": "none"}, "notes_on_the_results": {"notes": ["Within 1.5 eV of the Fermi level the density of states, per eV and atom and averaged over about 0.1 eV, is highest (0.39) at −1.10 eV. Within 1.5 eV of the Fermi level it is lowest (0.18) at +1.15 eV.", "The rest of the states lies in shells that aren't named, such as most elements' outer s, or in no orbital, as between the atoms. At the Fermi level it is so large that the named shells are a poor description. Most metals' empty p shells aren't projected on, so their neighbours' counts and shares take in part of that weight."]}, "run_times": {"this_property": ["Our DFT code, r²SCAN single point with density of states (16 atoms, 7×7×7 k-mesh, 12×12×12 k-mesh for the density of states): 88 s on 16 vCPUs (Intel Xeon)."]}}